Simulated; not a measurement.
{"formula": "K2Hg2IrO6", "space_group": "C2/m", "property": "effective masses", "method": {"name": "r²SCAN without spin–orbit coupling or phonons, as the bare bands' conductivity masses, averaged over each edge's carriers at 300 K", "program": "The DFT code and BoltzTraP2 26.3.1"}, "notes": ["A carrier's mass is the harmonic mean over directions.", "The distance to the next band is the least at one k-point, among the states within 0.1 eV of the edge.", "Spin–orbit coupling on its heavy atoms can change the masses markedly.", "The moments are held in their order, which a real crystal may have lost at 300 K. Another order, even of nearly the same energy, can halve or double a heavy mass.", "Values are capped at 50 mₑ. A heavier mass is only rough, and the interpolation's noise can make it far too light.", "The remaining notes are on the crystal's structure and ground state.", "With spin–orbit coupling a gap in r²SCAN is usually too narrow, so it needn't be nearer the real one than the gap without.", "The magnetic orders were compared without spin–orbit coupling, which is strong on Ir, and can change which is lowest.", "r²SCAN can choose the wrong magnetic order, or give one to a crystal that really has none."], "caution": "Some of these results are doubtful; see the notes after them.", "values": {"electron_mass_mₑ": 13, "electron_masses_by_direction_mₑ": {"normal to the ab plane": 7.8, "along b": 14, "along a": 33}, "electron_density_of_states_mass_mₑ": 10, "effective_density_of_conduction_states_at_300_K_per_cm3": 8e+20, "distance_to_the_next_conduction_band_of_its_spin_eV": 0.35, "hole_mass_mₑ": 18, "hole_masses_by_direction_mₑ": {"at 10° from c": 8.5, "at 10° from the normal to the bc plane": 26, "along b": "over 50"}, "hole_density_of_states_mass_mₑ": 17, "effective_density_of_valence_states_at_300_K_per_cm3": 1.7e+21, "distance_to_the_next_valence_band_of_its_spin_eV": 0.0}, "structure": {"cell": {"a": 6.453, "b": 11.115, "c": 5.862, "beta": 92.29}, "sites": [["K", "4g", 0, 0.3408, 0], ["Hg", "4h", 0, 0.1362, 0.5], ["Ir", "2a", 0, 0, 0], ["O", "4i", 0.2283, 0, 0.8148], ["O", "8j", 0.1287, 0.1286, 0.1931]], "relaxed_in": "r²SCAN", "starting_structure": "a calculated one from the Alexandria database"}, "ground_state": {"method": "r²SCAN", "program": "dft", "energy_above_hull_meV_per_atom": 36, "magnetic_order": "antiferromagnetic"}, "notes_on_the_results": {"notes": ["Holes: 8.49 mₑ at 10° from c, 25.5 at 10° from the normal to the bc plane and 120 along b, with a harmonic mean of 18.1. Their density-of-states mass, with all bands and valleys, is 16.9 mₑ. At the edge's own wavevector, the next band of its spin lies 0.07 eV lower. Among the states within 0.1 eV of the edge, that vertical distance falls to zero.", "HSE06 puts a band edge in another valley, so the masses may differ from these.", "The gap of these bands, 0.88 eV, is well under HSE06's, 2.08, so their edges may be other states than the real ones, or have other shapes.", "The magnetic cell is twice as large as the crystal's primitive cell. That folds the bands, so the next band can be the same one, brought from another wavevector.", "The remaining notes are on the crystal's structure and ground state.", "Without a U, the gap in r²SCAN of a compound with moments on an open d shell can be several times too narrow."], "on_the_method": {"known_error": "We have no test on magnets or on bands as narrow as its electrons' and holes', whose masses depend strongly on the functional, and whose real carriers often hop as small polarons."}}, "run_times": {"this_property": ["r²SCAN single point with band energies, 5 runs (22 atoms, 96 k-points, spin-polarised): from 29 s (bands at 14 k-points) to 2.7 min (bands at 320 k-points) on 16 vCPUs (Intel Xeon), summing to 6.7 min.", "BoltzTraP2, band interpolation and Boltzmann transport (22 atoms, 10 bands, 271 irreducible k-points): 4 s on 4 vCPUs (AMD EPYC).", "Together these used 1.8 vCPU-hours."]}}